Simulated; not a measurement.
{"formula": "TlSnBr2F", "space_group": "P2_1/m", "property": "spin–orbit splittings at the band edges", "method": {"name": "r²SCAN with spin–orbit coupling", "program": "dft", "known_error": "In our tests on 11 semiconductors with no atom heavier than tellurium, r²SCAN's split-off energies were typically 5% under the measured ones (in Carrier and Wei, arXiv:cond-mat/0403409), while its gaps are usually too narrow, and its spin splittings have had only one test against measurement (Sakano et al., arXiv:1205.3005)."}, "notes": ["The bands, and so the gap, were made self-consistent with spin–orbit coupling, with no atom moved.", "The crystal has an inversion, which with time reversal keeps every level twofold, so no band's spins are split.", "Coordinates of k are in the reciprocal axes of the conventional cell.", "The remaining notes are on the crystal's structure and ground state.", "Without spin–orbit coupling, the gap in r²SCAN+rVV10 of a halide of Tl or Pb is typically about 10% too narrow.", "With spin–orbit coupling a gap in r²SCAN+rVV10 is usually too narrow, so it needn't be nearer the real one than the gap without."], "structure": {"cell": {"a": 8.053, "b": 4.293, "c": 8.325, "beta": 108.12}, "sites": [["Tl", "2e", 0.1653, 0.25, 0.3698], ["Sn", "2e", 0.6403, 0.25, 0.1667], ["Br", "2e", 0.1343, 0.25, 0.8892], ["Br", "2e", 0.5376, 0.25, 0.6971], ["F", "2e", 0.8155, 0.25, 0.4059]], "relaxed_in": "r²SCAN+rVV10", "starting_structure": "a calculated one from the Alexandria database"}, "values": {"r²SCAN_gap_without_the_coupling_eV": 2.89, "r²SCAN_gap_with_the_coupling_eV": 2.74, "valence_top_at": "near k = (0.06, 0, 0.19)", "conduction_bottom_at": "near k = (0, 0.48, 0.5)", "valence_spin_splitting_meV": 0, "valence_spin_splitting_coefficient_α_eV_Å": 0, "conduction_spin_splitting_meV": 0, "conduction_spin_splitting_coefficient_α_eV_Å": 0}, "ground_state": {"method": "r²SCAN+rVV10", "program": "dft", "energy_above_hull_meV_per_atom": 24, "magnetic_order": "none"}, "notes_on_the_results": {"notes": ["Without the coupling, neither edge is a threefold level that lies clear of the other bands, so no split-off energy is given."]}, "run_times": {"this_property": ["r²SCAN single point, 2 runs (10 atoms): 12 s (36 k-points) and 25 s (144 k-points) on 4 vCPUs (Intel Xeon).", "r²SCAN single point with band energies (10 atoms, 36 k-points, bands at 96 k-points): 7 s on 16 vCPUs (Intel Xeon).", "r²SCAN single point with band energies, 2 runs (10 atoms, 36 k-points): 10 s (bands at 53 k-points) and 10 s (bands at 11 k-points) on 4 vCPUs.", "r²SCAN+SOC single point with band energies (10 atoms, 36 k-points, with a search for the band edges over many further k-points): 12 s on 16 vCPUs (Intel Xeon).", "Together these used 8.9 vCPU-minutes."]}}